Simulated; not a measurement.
{"formula": "Pd5CuP", "space_group": "P4/mmm", "property": "electric field gradients and quadrupole couplings", "method": {"name": "r²SCAN", "program": "dft", "known_error": "In our tests on 74 crystals, 83 quadrupole couplings of various elements lay typically 10% from the measured ones, and within 25% four times in five, though small ones can be far off."}, "notes": ["The gradients are for atoms at rest. Vzz is the tensor's principal value of largest size. A coupling is the size of eQVzz/h, for the isotope's tabulated quadrupole moment Q (Stone, IAEA, INDC(NDS)-0833, 2021). A site's number counts its element's sites in the structure's order."], "caution": "Some of these results are doubtful; see the notes after them.", "structure": {"cell": {"a": 3.89, "c": 6.726}, "sites": [["Pd", "1a", 0, 0, 0], ["Pd", "4i", 0, 0.5, 0.2909], ["Cu", "1c", 0.5, 0.5, 0], ["P", "1b", 0, 0, 0.5]], "relaxed_in": "r²SCAN", "starting_structure": "a calculated one, made by putting other elements into a structure from the Materials Project or the Crystallography Open Database and relaxing it with the learned potential PET-OMat"}, "values": {"sites": {"Pd1": {"Vzz_1e21_V_per_m2": null}, "Pd2": {"Vzz_1e21_V_per_m2": null}, "Cu": {"Vzz_1e21_V_per_m2": 0.73, "asymmetry": 0.0, "Vzz_axis": "along c", "isotope": "63Cu", "quadrupole_coupling_size_MHz": 3.88, "highest_NQR_line_MHz": 1.94}, "P": {"Vzz_1e21_V_per_m2": 0.65, "asymmetry": 0.0}}}, "ground_state": {"method": "r²SCAN", "program": "dft", "energy_above_hull_meV_per_atom": 11, "magnetic_order": "none"}, "notes_on_the_results": {"notes": ["In 10²¹ V/m², Vzz comes out as −1.7 (asymmetry 0.00) at Pd1 and −2.42 (asymmetry 0.51) at Pd2. That isn't given as a value, since it's what is left of large parts that cancel, on which our codes have disagreed.", "By Löwdin's projections, Cu's d orbitals hold 9.77 electrons, and dxy + dx²−y² − (dxz + dyz)/2 − dz² is +0.01, with z along the axis of Vzz. These counts move charge from anions to cations, so they compare only between sites with like neighbours, and to about 0.03 electron. A positive imbalance makes Vzz more positive, but uneven p orbitals, which aren't counted, often outweigh it.", "At P, a coarser mesh of k-points may change the gradient by up to a quarter, or by 0.04 × 10²¹ V/m² where it is small."]}, "run_times": {"this_property": ["r²SCAN single point with electric field gradients (7 atoms, 3,872 k-points): 16 s on 16 vCPUs (AMD EPYC).", "r²SCAN single point with electric field gradients (7 atoms, 1,792 k-points): 25 s on 4 vCPUs (AMD EPYC).", "r²SCAN single point (7 atoms, 810 k-points): 21 s on 4 vCPUs (AMD EPYC).", "Together these used 7.3 vCPU-minutes."]}}